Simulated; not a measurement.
{"film": "amorphous In–Ga–Zn oxide (In:Ga:Zn = 1:1:4)", "defect": "one H in an oxygen vacancy", "method": "Plane-wave PAW DFT in VASP 6.6.1, with the potentials In_d, Ga_d_GW, Zn, O and H, at 450 eV, in a periodic amorphous cell of about 72 metal atoms, made self-consistent at the one k-point (¼, ¼, ¼). Each run begins with a rough one in PBEsol, which in a charged cell gives a BRMIX warning, as it starts from neutral atoms. Every run is a single point at a structure that r²SCAN relaxed in our DFT code, in a cell that a learned potential had quenched. A defect's structure is a minimum from a search about one site. It needn't be the lowest there, nor its charge the stable one. The cell has one defect for about 100 O, and a uniform background cancels any charge. Its O are matched to the perfect film's by the least movement, which also names any vacant site, and a distance from the defect is from the nearest of that site and its H. r²SCAN and LAK are meta-GGAs, and HSE06 is a screened hybrid. A quadrupole coupling, as NMR sees it, is C_Q = eQV_zz/h, where V_zz is the largest principal value in size of the electric field gradient at the nucleus, with the atoms at rest and no spin. η is that tensor's asymmetry, from 0 to 1, and near 1 the sign of C_Q means little. Q is 2.85783 for ²H, −25.58 for ¹⁷O, 772 for ¹¹⁵In, 107 for ⁷¹Ga and 122 for ⁶⁷Zn, in mb (Pyykkö, Mol. Phys. 116, 1328, 2018), the last good to 8%. The cores are frozen, so their polarisation is left out. The atoms described are any H, any hydroxyl's O, the nearest metal to any H on metal and, where electrons are trapped, the nearby metal or pair of metals whose spheres gain most s electrons in r²SCAN. Beside an H, those must also match the metals that hold the electrons in our DFT code. If that leaves no O or no metal, the most changed one is added, which is that within 4 Å whose 1s level the defect moves most, up or down. In, Ga and Zn count as bonded to O within 2.65, 2.35 and 2.5 Å, and to H within 2.45, 2.2 and 2.25, and H to O within 1.3.", "film's_making": "The film is modelled by 6 cubic, periodic and stoichiometric cells of 156 atoms, with no surface and no hydrogen of their own. A learned potential cooled each from a melt, at 10 K/ps from 1,900 to 700 K, at no pressure. 2 more of this film's cells were dropped for beginning to crystallise. r²SCAN relaxed the cells to zero pressure, though a cube keeps a shear stress of about 1 GPa, and aged them: it put a vacancy (neutral, and +2) or a proton at each O, or a hydride beside each metal atom, relaxed, undid that and relaxed again, and kept any form that was over 0.04 eV lower with no O–O or metal–metal bond. A wider search can still find lower ones. A sputtered or ALD film isn't made so, and its structure may differ.", "known_errors": "Against PySCF's r²SCAN with all electrons in 11 small molecules, the gradients at In, Ga and Zn were on average 10 to 12% too small with the usual potentials, and 2 to 4% with semicore ones, which free the next s and p shells. With either they were about 4% too small at O, and 3% too large at H. In four cells of amorphous InGaZnO₄, semicore potentials raised In's by 10%, Ga's by 9% and Zn's by 4%. No value here is corrected for that. In five defects' cells with the usual potentials, a cutoff of 600 eV or four k-points moved an element's in r²SCAN by under 1% on average. No larger cell was tried, and no second code has repeated a film.", "lab_check": "Against seven measured couplings of Zn, Ga and O in crystalline oxides and hydroxides, r²SCAN's median miss was 20%, which misses our bar of 15%, LAK's 20% and HSE06's 18%. r²SCAN's were 20 to 26% too small at three Ga, 43% at the one Zn, and up to 17% too large at three O. With semicore potentials, which we tried afterwards, its median miss was 18%. We found none at In or H, or in a film.", "series": "Quadrupole couplings: single H atoms in oxygen vacancies in amorphous In–Ga–Zn oxide (In:Ga:Zn = 1:1:4)", "cell": {"name": "cell 3, site 145", "atoms_with_no_defect": "In12 Ga12 Zn48 O84", "side_Å": 12.46, "film's_density_g/cm³": 5.7}, "charge": "−1", "hydrogen_is": "H on metal", "metals_about_the_vacant_site_in_the_perfect_film": "GaZn2", "atoms_within_4_Å_of_the_defect_or_described_below,_by_their_numbers_in_this_cell,_xyz_in_Å": "the vacant site: 1.48 -0.71 -2.96; H 155: 0.00 0.00 0.00; Zn 66: 1.45 -2.29 -2.99; Zn 27: 0.29 0.69 1.45; Zn 29: 0.96 -0.09 -4.41; Zn 68: 0.18 0.47 -1.59; Zn 52: 3.18 0.07 -2.10; O 141: -1.37 -1.28 -1.52; O 106: -0.53 0.84 -3.39; O 73: 1.86 1.51 -1.56; Ga 12: -2.64 -0.61 -0.38; O 89: 1.81 1.78 1.31; O 112: -1.38 1.72 1.91; O 121: 4.41 -1.13 -3.00; O 79: 2.72 -3.08 -1.60; O 86: -2.70 1.19 -0.71; O 92: 0.01 -0.47 3.07; O 123: 2.66 -3.18 -4.46; O 80: 1.68 1.68 -5.11; O 77: -2.68 -1.28 1.36; Ga 18: -2.09 2.53 0.41; Zn 63: -1.83 -0.66 -3.25; O 153: 1.50 -2.73 1.19; O 98: -0.07 -3.66 -2.68; Zn 48: -1.99 -0.03 2.73; O 139: 0.76 -0.90 6.19; O 93: 4.02 1.64 -3.42; O 111: 3.74 -0.46 -0.24; Zn 53: 4.18 -3.02 -2.97; In 8: 2.16 2.79 -3.30; Zn 46: 1.53 -1.72 2.81; Zn 58: 3.00 -2.19 0.14; O 117: -0.90 3.58 -0.50; Zn 47: 3.66 1.23 -5.29; In 2: 2.68 -2.06 6.20; Zn 35: 3.42 0.68 1.45; Zn 49: -1.45 -3.22 -1.35; Ga 19: 2.68 2.71 -0.23", "about_this_form": ["A wider search in r²SCAN has since found a lower form at this site and charge.", "In r²SCAN this form's highest filled level lies over the conduction edge or within 0.3 eV of it, so in a larger cell the band may take its electrons.", "Its H is bonded as at charge +1, and metals nearby trap the two further electrons. Except in Ga-rich films with no In, such forms nearly always lie over their site's form at +1 in HSE06, even with the Fermi level at the conduction edge.", "The film doesn't go back once this defect is undone, so its changes include a lasting rearrangement."], "nuclei": [{"nucleus": "²H of atom 155", "is": "an H on metal", "neighbours_(and_how_many_O_each_metal_has)": "Zn at 1.63 Å (3 O), Zn at 1.67 Å (3 O); nearest O at 2.41 and 2.85 Å", "C_Q_MHz": {"r²SCAN": 0.079, "LAK": 0.081, "HSE06": 0.082}, "η": {"r²SCAN": 0.2, "LAK": 0.2, "HSE06": 0.2}}, {"nucleus": "¹⁷O of atom 73", "is": "the most changed O within 4 Å", "neighbours_(and_how_many_O_each_metal_has)": "Zn at 1.97 Å (3 O), Ga at 1.97 Å (5 O), Zn at 2.03 Å (4 O), In at 2.19 Å (6 O)", "from_the_defect_Å": 2.66, "in_the_perfect_film": "Ga at 1.89 Å (5 O), Zn at 1.93 Å (4 O), Zn at 2.11 Å (5 O), In at 2.17 Å (6 O)", "moved_from_there_Å": 0.13, "in_the_perfect_film_in_r²SCAN": {"C_Q_MHz": -2.87, "η": 0.15}, "C_Q_MHz": {"r²SCAN": -2.52, "LAK": -2.39, "HSE06": -2.55}, "η": {"r²SCAN": 0.38, "LAK": 0.43, "HSE06": 0.26}}, {"nucleus": "⁶⁷Zn of atom 27", "is": "the nearest metal to an H on metal", "neighbours": "O at 1.88, 2.01 and 2.02 Å; H at 1.63 Å; nearest metal Zn at 2.72 Å", "from_the_defect_Å": 1.63, "in_the_perfect_film": "O at 1.87, 1.94, 2.03 and 2.04 Å; nearest metal Zn at 2.75 Å", "moved_from_there_Å": 0.08, "in_the_perfect_film_in_r²SCAN": {"C_Q_MHz": -19.8, "η": 0.99}, "C_Q_MHz": {"r²SCAN": 17.8, "LAK": 18.2, "HSE06": 18.5}, "η": {"r²SCAN": 0.83, "LAK": 0.8, "HSE06": 0.8}}, {"nucleus": "⁶⁷Zn of atom 66", "is": "a metal with a share of the trapped electrons", "neighbours": "O at 2.04, 2.07 and 2.11 Å; nearest metal Zn at 2.67 Å", "from_the_defect_Å": 1.57, "in_the_perfect_film": "O at 1.91, 1.96, 2.00 and 2.04 Å; nearest metal Zn at 2.79 Å", "moved_from_there_Å": 0.37, "s_electrons_gained_in_r²SCAN": 0.07, "in_the_perfect_film_in_r²SCAN": {"C_Q_MHz": 14.4, "η": 0.88}, "C_Q_MHz": {"r²SCAN": -11.5, "LAK": -12.7, "HSE06": -13.0}, "η": {"r²SCAN": 0.81, "LAK": 0.75, "HSE06": 0.71}}, {"nucleus": "⁶⁷Zn of atom 29", "is": "a metal with a share of the trapped electrons", "neighbours": "O at 2.03, 2.03 and 2.04 Å; nearest metal Zn at 2.67 Å", "from_the_defect_Å": 1.66, "in_the_perfect_film": "O at 1.96, 1.96, 1.97 and 2.03 Å; nearest metal Zn at 2.87 Å", "moved_from_there_Å": 0.35, "s_electrons_gained_in_r²SCAN": 0.05, "in_the_perfect_film_in_r²SCAN": {"C_Q_MHz": 17.8, "η": 0.67}, "C_Q_MHz": {"r²SCAN": 18.9, "LAK": 19.5, "HSE06": 19.2}, "η": {"r²SCAN": 0.18, "LAK": 0.12, "HSE06": 0.14}}], "other_atoms_within_4_Å": {"columns": "the atom (and its neighbours), its distance from the defect in Å, C_Q in MHz in the perfect film in r²SCAN, the same here in r²SCAN, LAK and HSE06, and η here in r²SCAN", "rows": ["Zn 68 (3 O and 1 H, was 4 O) 1.67 19.5 42.0 42.7 42.1 0.28", "Zn 52 (4 O, was 5 O) 2.07 16.6 33.3 33.6 33.4 0.63", "O 141 (GaZn3, was GaZn2) 2.41 4.06 2.01 1.94 2.14 0.86", "O 106 (Zn4) 2.58 -2.00 -2.56 -2.49 -2.64 0.52", "Ga 12 (4 O) 2.74 6.4 8.8 8.9 9.1 0.72", "O 89 (GaZn3) 2.85 2.44 2.39 2.28 2.43 0.67", "O 112 (GaZn3) 2.92 -2.65 -2.55 -2.45 -2.68 0.75", "O 121 (GaZn2) 2.96 4.30 4.53 4.17 4.70 0.23", "O 79 (Zn4) 3.00 -1.38 -1.84 -1.73 -1.91 0.47", "O 86 (Ga2Zn) 3.04 4.86 4.55 4.17 4.79 0.44", "O 92 (Zn4) 3.11 3.31 3.31 3.12 3.42 0.72", "O 123 (InZn3) 3.12 -2.84 -2.58 -2.49 -2.79 0.83", "O 80 (In2Zn2) 3.22 -2.58 -3.22 -3.05 -3.34 0.16", "O 77 (InGaZn2) 3.27 3.61 -3.25 -3.08 -3.42 0.93", "Ga 18 (4 O) 3.30 -9.1 -7.5 -7.5 -7.8 0.45", "Zn 63 (4 O) 3.31 -15.2 20.9 21.3 21.2 0.65", "O 153 (Zn3, was Zn4) 3.34 2.36 4.34 3.97 4.52 0.54", "O 98 (InZn3) 3.34 1.48 2.43 2.35 2.52 0.29", "Zn 48 (4 O) 3.38 -18.6 18.2 18.6 18.6 0.70", "O 139 (InZn3) 3.39 -2.70 -3.17 -3.03 -3.26 0.77", "O 93 (In2Zn2) 3.49 -2.01 -1.90 -1.83 -1.99 0.37", "O 111 (Zn4) 3.55 2.68 2.58 2.38 2.72 0.89", "Zn 53 (4 O) 3.56 -15.9 13.9 14.2 14.3 0.73", "In 8 (6 O) 3.59 207 209 207 220 0.56", "Zn 46 (4 O) 3.64 17.5 19.8 20.1 20.3 0.33", "Zn 58 (4 O) 3.71 -21.8 -22.5 -22.7 -23.5 0.82", "O 117 (InGaZn) 3.72 5.18 4.91 4.49 5.15 0.33", "Zn 47 (4 O) 3.74 -21.2 -22.2 -22.5 -22.9 0.86", "In 2 (5 O) 3.76 -105 -116 -115 -123 0.90", "Zn 35 (5 O) 3.77 18.2 19.1 19.6 19.3 0.31", "Zn 49 (4 O) 3.78 25.2 -21.7 -21.9 -22.6 0.58", "Ga 19 (5 O) 3.82 -12.9 11.3 11.2 11.5 0.52"]}, "run_times": ["r²SCAN ground state, with core levels and field gradients, in VASP, 2 runs (156 atoms): 456 to 579 s each on 16 vCPUs (AMD EPYC, Intel Xeon).", "LAK ground state, with core levels and field gradients, in VASP (156 atoms): 751 s on 16 vCPUs (AMD EPYC).", "HSE06 ground state, with core levels and field gradients, in VASP (156 atoms): 3,690 s on 16 vCPUs (AMD EPYC)."]}